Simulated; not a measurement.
{"formula": "Ba2CoSi2O7", "space_group": "P-42_1m", "property": "piezoelectric response", "method": {"name": "r²SCAN+U (U = 2.3 eV on Co), from the Berry phases and stresses of strained cells, the Born charges and the vibrations at Γ, at 0 K, with those charges from Berry phases, and with the electronic permittivity in HSE06, in its magnetic order", "program": "dft", "known_error": "In our tests of r²SCAN on three crystals like wurtzite, d₃₃ was 2 to 20% from the measured one, and a soft crystal's coefficients, or those whose electrons' and atoms' parts largely cancel, can be much further off; none of those tests was on a magnet."}, "notes": ["Perturbation theory here doesn't take r²SCAN with spin, so the electronic permittivity, on which k² and g rest in part, is HSE06's. In our tests HSE06's electronic permittivity was 5% below the measured one in MnO, and 7 to 25% below PBEsol+U's in four oxides.", "The coefficients are the independent ones of one domain, in Voigt's notation, with x along a and y in the plane of a and b. e is for a held strain, and d for a free crystal.", "The remaining notes are on the crystal's structure and ground state.", "In our tests on oxides, the gap in r²SCAN with a U missed measured ones by 0.5 eV on average, and was about as often too wide as too narrow.", "r²SCAN+U can choose the wrong magnetic order, or give one to a crystal that really has none."], "caution": "Some of these results are doubtful; see the notes after them.", "values": {"largest_longitudinal_e_C_per_m2": 0.02, "largest_longitudinal_d_pC_per_N": 0.3, "largest_shear_d_pC_per_N": 1.8, "size_of_hydrostatic_d_pC_per_N": 0.0, "largest_longitudinal_g_mV_m_per_N": 3.9, "largest_thickness_coupling_k2_percent": 0.0, "largest_shear_thickness_coupling_k2_percent": 0.1, "largest_clamped_film_e31f_C_per_m2": 0.09, "largest_harvesting_figure_GPa": 0.1, "e_C_per_m2": {"e14": 0.07, "e36": -0.08}, "d_pC_per_N": {"d14": 1.6, "d36": -1.8}, "elastic_constants_GPa": {"C11": 145, "C12": 76.6, "C13": 65.2, "C33": 135, "C44": 42.6, "C66": 45.1}}, "structure": {"cell": {"a": 8.239, "c": 5.415}, "sites": [["Ba", "4e", 0.1653, 0.6653, 0.4907], ["Co", "2a", 0, 0, 0], ["Si", "4e", 0.3636, 0.8636, 0.0419], ["O", "2c", 0, 0.5, 0.8632], ["O", "4e", 0.3602, 0.8602, 0.7459], ["O", "8f", 0.078, 0.1962, 0.8222]], "relaxed_in": "r²SCAN+U (U = 2.3 eV on Co)", "starting_structure": "a measured one from the Crystallography Open Database"}, "ground_state": {"method": "r²SCAN+U", "program": "dft", "energy_above_hull_meV_per_atom": 0, "magnetic_order": "antiferromagnetic"}, "notes_on_the_results": {"notes": ["The longitudinal e is largest in size along (x, y, z) = (0.58, 0.58, 0.58), at +0.02 C/m². Of that, +0.10 comes from the electrons with the atoms held, and −0.08 from the atoms' shifts, to which the vibration at 878 cm⁻¹ (55% O and 45% Si, by kinetic energy) gives −0.15.", "A plate's most nearly longitudinal thickness vibration has a coupling k² of under 0.1%, however the plate is cut. A shear thickness vibration's k² is up to 0.1%, with the normal along the lattice's [110]. Its motion is along (x, y, z) = (0.00, 0.00, 1.00), with an e of 0.07 C/m² in size and a stiffness at zero field of 42.6 GPa. The static permittivity along that normal is 8.6.", "In a film that its substrate holds in the plane, the transverse coefficient e₃₁,f, which is the charge on its faces for a stretch in the plane, is up to 0.09 C/m² in size, with the film's normal along (x, y, z) = (0.39, 0.39, 0.84). With that normal, e₃₁,f is −0.09 C/m² for a stretch along (x, y, z) = (0.59, 0.59, −0.55), against +0.06 for one across that. Of the −0.09, −0.03 comes from the electrons with the atoms held, and −0.06 from the atoms' shifts, to which the vibration at 208 cm⁻¹ (38% O, 26% Co, 22% Si and 14% Ba, by kinetic energy) gives −0.08. The harvesting figure e₃₁,f²/ε is up to 0.1 GPa, with the normal along (x, y, z) = (0.36, 0.36, 0.86), where the film's relative permittivity is 7.7.", "In size, the largest longitudinal d is 0.3 pC/N, along (x, y, z) = (0.58, 0.58, 0.58). The largest voltage coefficient g of a plate with electrodes on its faces, which is d over the free crystal's permittivity, both along its normal, is 3.9 mV m/N, along (x, y, z) = (0.57, 0.57, 0.60). The largest shear coefficient of any cut is 1.8 pC/N in size, with the field along c, and the shear in the plane normal to the field. The crystal isn't polar, so an equal pressure on all sides gives no polarisation.", "No total e here reaches 0.1 C/m², and two programs' values can differ by 0.02 C/m², so e and the figures that follow from it are rough.", "For comparison, the crystal was relaxed again and calculated wholly in PBEsol, with a U of 3.32 eV on Co. Its volume there is 1.6% smaller. That gives a largest longitudinal e of 0.04 C/m² and d of 0.5 pC/N. That relaxation, and any run in PBEsol with phonons or Berry phases, count in this record's times, but not in its values."]}, "run_times": {"this_property": ["r²SCAN+U finite-difference Γ-point phonons with their ground state (24 atoms, 24 k-points, spin-polarised): 25 min on 16 vCPUs (AMD EPYC).", "r²SCAN+U single point with Berry-phase polarisation, 2 runs (24 atoms, 45 k-points, spin-polarised): 2.1 to 2.2 min each on 4 vCPUs (AMD EPYC).", "r²SCAN+U single point with Berry-phase polarisation, 27 runs (24 atoms, 45 k-points, spin-polarised): 64 s to 2.4 min each on 16 vCPUs, summing to 48 min.", "HSE06 single point (24 atoms, 8 k-points, spin-polarised): 2.0 min on 16 vCPUs (AMD EPYC).", "HSE06 DFPT permittivity and Born charges with their ground state (24 atoms, 8 k-points, spin-polarised): 8.3 min on 32 vCPUs (AMD EPYC).", "PBEsol+U single point, 4 runs (24 atoms, spin-polarised): from 14 s (16 k-points, light settings) to 23 s (24 k-points) on 4 vCPUs (AMD EPYC), summing to 73 s.", "PBEsol+U single point (24 atoms, 175 k-points, spin-polarised): 23 s on 16 vCPUs (AMD EPYC).", "PBEsol+U search for the lowest filling of the orbitals, 2 runs (24 atoms, 8 k-points, spin-polarised, light settings): 13 to 33 s each on 4 vCPUs (AMD EPYC).", "PBEsol+U relaxation (24 atoms, 24 k-points, spin-polarised, 6 steps): 17 s on 16 vCPUs (AMD EPYC).", "PBEsol+U single point with band energies, 2 runs (24 atoms, 175 k-points, spin-polarised): 36 s (bands at 31 k-points) and 42 s (bands at 44 k-points) on 16 vCPUs (AMD EPYC).", "PBEsol+U DFPT Γ-point phonons, permittivity and Born charges with their ground state (24 atoms, 24 k-points, 96-point k-mesh for the field's response in a reduced basis, spin-polarised): 17 min on 16 vCPUs (AMD EPYC).", "PBEsol+U single point with Berry-phase polarisation, 3 runs (24 atoms, 45 k-points, spin-polarised): 1.7 to 2.8 min each on 4 vCPUs (AMD EPYC), summing to 6.9 min.", "PBEsol+U single point with Berry-phase polarisation, 2 runs (24 atoms, 45 k-points, spin-polarised): 77 to 91 s each on 16 vCPUs (AMD EPYC).", "Together these used 31 vCPU-hours."]}}